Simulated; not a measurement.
{"formula": "Rb3Bi", "space_group": "Fm-3m", "property": "band gap", "method": {"name": "HSE06, without phonons or spin–orbit coupling, but for the values that name the coupling", "program": "dft", "known_error": "In our tests on 56 compounds of Tl, Pb or Bi, HSE06 without spin–orbit coupling missed the measured gap by 0.5 eV on average, and was usually too wide."}, "notes": ["The change that spin–orbit coupling makes to the gap is from HSE06 made self-consistent with it.", "The gap with the coupling is the one to compare with measurement.", "In our tests on 16 gaps under 4 eV, HSE06 with the coupling was 0.2 eV narrower than measured on average, and it can be 1 eV narrower in an ionic crystal.", "The remaining notes are on the crystal's structure and ground state.", "The ground state's two gaps alone don't show whether spin–orbit coupling has inverted the bands."], "caution": "Some of these results are doubtful; see the notes after them.", "values": {"band_gap_eV": 0.64, "gap_type": "indirect", "valence_top_at": "X", "conduction_bottom_at": "Γ", "least_direct_gap_eV": 0.78, "least_direct_gap_at": "Γ", "band_gap_with_spin_orbit_eV": 0.2, "least_direct_gap_with_spin_orbit_eV": 0.33}, "structure": {"cell": {"a": 8.893}, "sites": [["Rb", "4a", 0, 0, 0], ["Rb", "8c", 0.25, 0.25, 0.25], ["Bi", "4b", 0.5, 0.5, 0.5]], "relaxed_in": "r²SCAN+rVV10", "starting_structure": "a calculated one from the Materials Project"}, "ground_state": {"method": "r²SCAN+rVV10", "program": "dft", "energy_above_hull_meV_per_atom": 0, "band_gap_eV": 0.6, "band_gap_with_spin_orbit_eV": 0.22, "magnetic_order": "none"}, "notes_on_the_results": {"notes": ["In so narrow a gap the coupling may have inverted the bands, which this calculation doesn't check."]}, "run_times": {"this_property": ["HSE06 single point with band energies (4 atoms, 5×5×5 k-mesh, bands at 3 k-points): 17 s on 16 vCPUs (AMD EPYC).", "HSE06+SOC single point with band energies, 3 runs (4 atoms, 5×5×5 k-mesh): from 48 s (bands at 1 k-point) to 85 s (bands at 2 k-points) on 16 vCPUs (AMD EPYC), summing to 3.6 min.", "Together these used 62 vCPU-minutes."]}}